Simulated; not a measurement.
{"material": "amorphous Hf₀.₇Ta₀.₃O₂.₁₅ on monolayer MoS₂", "family": "amorphous insulators on monolayer channels", "design": {"channel": "MoS2", "host": "Hf", "guest": "Ta", "share": 0.3, "nitrogen": 0}, "what": "one cell of amorphous Hf₀.₇Ta₀.₃O₂.₁₅", "formula": "Hf23Ta10O71", "method": "Quenched from the melt with the learned potential PET-MAD, which also gave the vibrations, and relaxed with its cell in r²SCAN (our DFT code). The gap with vibrations is from one snapshot, so its difference from the gap at rest is noisy. A gap is at Γ. It passes over one filled level for every 20 anions, and up to as many empty ones that are spread over fewer than ten atoms. The optical permittivity is from r²SCAN in VASP.", "check_against_measurements": {"summary": "This method failed its check, against 20 barriers for holes by photoemission on MoS₂ and WS₂ of one or more layers. A change of insulator was 1.31 eV off (root mean square), where 0.5 was allowed and predicting no change gives 1.28. The values were 1.0 eV off, and the worst, one each of TiO₂ and ZnO, 2.5 eV. Three changes of channel on silica were 0.95 eV off, against 0.57. Six conduction edges by internal photoemission were from 0.4 eV too low to 1.4 eV too high. These figures are from before hydrogen was tethered to the anions in the melt. The channel's gap, which the barrier for electrons subtracts, is unchecked, as are the density, the permittivity and the bonds.", "properties": {}}, "caveats": ["By our own rule, a cell is partly crystallised if its cations' strongest Bragg peak is over half a perfect crystal's. Glassy ones have 0.15 to 0.4 of it, and some lie between.", "The hybrid's gaps of these glasses can miss those of real films by about 2 eV either way. Silica's is 9.9 eV against a measured 8.9 (Afanas'ev and Stesmans, 2000)."], "quench_ps": 14.4, "partly_crystallised": false, "density_g_cm3": 8.052, "optical_permittivity_zz": 4.015, "gap_ev": {"r2scan": 4.362, "hse06": 5.469, "dielectric_dependent_pbe0": 6.229, "dielectric_dependent_pbe0_with_vibrations": 5.957}, "cations": {"Hf": {"anions_around": 6.217, "median_bond_angstrom": 2.109}, "Ta": {"anions_around": 5.6, "median_bond_angstrom": 1.969}}, "largest_force_left_ev_angstrom": 0.032, "structure_from_learned_potential": {"lattice_angstrom": [[11.323, 0.0, 0.0], [0.0, 11.323, 0.0], [0.0, 0.0, 11.323]], "sites_fractional": [["Hf", 0.2435, 0.3961, 0.0108], ["Hf", 0.0149, 0.1845, 0.6233], ["O", 0.605, 0.6917, 0.4043], ["O", 0.473, 0.633, 0.0137], ["O", 0.8414, 0.2993, 0.8849], ["O", 0.2246, 0.6431, 0.6085], ["O", 0.8428, 0.3976, 0.1069], ["Ta", 0.9287, 0.8956, 0.0993], ["O", 0.3379, 0.4646, 0.1639], ["O", 0.8789, 0.2825, 0.5714], ["Hf", 0.5236, 0.551, 0.1656], ["O", 0.5503, 0.3852, 0.0886], ["O", 0.3843, 0.6916, 0.4685], ["Ta", 0.9928, 0.9367, 0.7661], ["Hf", 0.2398, 0.8036, 0.5002], ["Hf", 0.8384, 0.1165, 0.9354], ["O", 0.9408, 0.1027, 0.777], ["O", 0.086, 0.8034, 0.074], ["O", 0.0109, 0.5384, 0.5177], ["O", 0.6949, 0.5182, 0.6131], ["O", 0.6958, 0.5772, 0.1884], ["Hf", 0.1752, 0.5461, 0.2276], ["Hf", 0.0946, 0.6863, 0.9398], ["O", 0.3138, 0.8905, 0.1006], ["Ta", 0.3234, 0.5328, 0.5212], ["O", 0.6908, 0.1429, 0.2911], ["O", 0.7368, 0.5391, 0.9561], ["Ta", 0.9715, 0.927, 0.4931], ["O", 0.8121, 0.5795, 0.4236], ["O", 0.3172, 0.2605, 0.3437], ["O", 0.5109, 0.9957, 0.027], ["O", 0.515, 0.4471, 0.3137], ["O", 0.9175, 0.2597, 0.3064], ["O", 0.0582, 0.7627, 0.5326], ["Hf", 0.0525, 0.6287, 0.6711], ["O", 0.1439, 0.7126, 0.3089], ["Hf", 0.6265, 0.5207, 0.439], ["Ta", 0.3139, 0.9082, 0.8068], ["O", 0.6537, 0.1259, 0.5406], ["O", 0.8982, 0.826, 0.3813], ["O", 0.2969, 0.8861, 0.6419], ["O", 0.2466, 0.7399, 0.8508], ["Ta", 0.8415, 0.5795, 0.1033], ["Hf", 0.778, 0.2005, 0.4257], ["O", 0.4977, 0.9761, 0.7304], ["O", 0.6926, 0.7453, 0.7652], ["O", 0.5641, 0.9002, 0.234], ["Hf", 0.1836, 0.8812, 0.2284], ["O", 0.7263, 0.3711, 0.436], ["O", 0.3248, 0.0485, 0.8956], ["O", 0.4846, 0.4718, 0.5454], ["O", 0.9421, 0.9474, 0.9379], ["O", 0.0741, 0.0061, 0.6279], ["Hf", 0.9831, 0.4095, 0.8461], ["O", 0.4424, 0.8141, 0.8817], ["Hf", 0.6209, 0.882, 0.845], ["Ta", 0.5092, 0.0707, 0.5915], ["O", 0.1281, 0.1942, 0.4834], ["O", 0.6431, 0.8097, 0.0022], ["O", 0.9595, 0.5714, 0.9775], ["Hf", 0.4882, 0.8166, 0.0785], ["O", 0.3517, 0.4398, 0.8744], ["O", 0.3292, 0.8676, 0.3513], ["Hf", 0.6882, 0.3583, 0.9755], ["O", 0.0826, 0.3449, 0.9741], ["O", 0.1375, 0.9465, 0.4171], ["O", 0.5002, 0.585, 0.7545], ["O", 0.2397, 0.4974, 0.3862], ["O", 0.958, 0.1656, 0.0718], ["Hf", 0.3794, 0.6218, 0.8717], ["Ta", 0.2443, 0.1231, 0.3946], ["Hf", 0.9622, 0.6624, 0.3869], ["O", 0.0189, 0.9588, 0.2179], ["O", 0.5287, 0.9231, 0.4878], ["O", 0.2016, 0.5795, 0.0437], ["O", 0.2367, 0.0623, 0.2301], ["O", 0.9771, 0.5701, 0.228], ["O", 0.0038, 0.755, 0.7916], ["O", 0.1473, 0.9335, 0.8273], ["O", 0.364, 0.0824, 0.4984], ["O", 0.8568, 0.7467, 0.1205], ["O", 0.4758, 0.1437, 0.1893], ["Hf", 0.635, 0.0588, 0.1531], ["Hf", 0.4276, 0.3103, 0.2172], ["Hf", 0.8532, 0.4555, 0.5539], ["Ta", 0.9704, 0.3001, 0.1608], ["O", 0.0593, 0.3174, 0.7231], ["O", 0.1147, 0.5444, 0.8123], ["O", 0.8906, 0.8864, 0.6361], ["O", 0.7947, 0.9945, 0.1009], ["O", 0.1193, 0.3811, 0.1898], ["O", 0.7288, 0.0143, 0.8467], ["Hf", 0.6833, 0.5761, 0.7798], ["Hf", 0.3531, 0.0687, 0.0716], ["O", 0.4524, 0.7056, 0.2223], ["O", 0.6903, 0.1859, 0.0246], ["Hf", 0.456, 0.3872, 0.7141], ["O", 0.6075, 0.3933, 0.8223], ["Ta", 0.4975, 0.8125, 0.3697], ["O", 0.9059, 0.077, 0.4766], ["O", 0.4695, 0.2212, 0.6681], ["O", 0.892, 0.5249, 0.7228], ["O", 0.2952, 0.4228, 0.6411], ["O", 0.3191, 0.2507, 0.0718]]}, "structure_after_r2scan": {"lattice_angstrom": [[11.507, -0.25, 0.14], [-0.25, 11.278, -0.078], [0.14, -0.078, 11.212]], "sites_fractional": [["Hf", 0.2407, 0.385, 0.0163], ["Hf", 0.0141, 0.187, 0.6194], ["O", 0.6009, 0.6906, 0.4031], ["O", 0.4731, 0.6287, 0.0119], ["O", 0.8414, 0.2992, 0.8776], ["O", 0.2184, 0.6417, 0.6026], ["O", 0.8317, 0.3982, 0.1019], ["Ta", 0.9319, 0.9034, 0.0993], ["O", 0.3451, 0.4625, 0.1606], ["O", 0.8819, 0.2834, 0.5707], ["Hf", 0.531, 0.5512, 0.1626], ["O", 0.5544, 0.3852, 0.0851], ["O", 0.3853, 0.6961, 0.4758], ["Ta", 0.0017, 0.9389, 0.7665], ["Hf", 0.2381, 0.803, 0.4991], ["Hf", 0.8433, 0.12, 0.9352], ["O", 0.9472, 0.1039, 0.776], ["O", 0.0872, 0.8063, 0.0742], ["O", 0.006, 0.5373, 0.509], ["O", 0.6954, 0.5244, 0.6212], ["O", 0.6975, 0.5832, 0.1917], ["Hf", 0.202, 0.5487, 0.2283], ["Hf", 0.0937, 0.6851, 0.9406], ["O", 0.3161, 0.8863, 0.101], ["Ta", 0.3257, 0.5339, 0.5258], ["O", 0.6945, 0.1347, 0.296], ["O", 0.7325, 0.5396, 0.9517], ["Ta", 0.9725, 0.926, 0.4924], ["O", 0.8083, 0.5789, 0.427], ["O", 0.3243, 0.2608, 0.3466], ["O", 0.5154, 0.9923, 0.023], ["O", 0.5187, 0.4475, 0.312], ["O", 0.9101, 0.2793, 0.3104], ["O", 0.0577, 0.7635, 0.5317], ["Hf", 0.0489, 0.6296, 0.6675], ["O", 0.1443, 0.7061, 0.3036], ["Hf", 0.6284, 0.5206, 0.4417], ["Ta", 0.3186, 0.9056, 0.8065], ["O", 0.65, 0.1274, 0.5496], ["O", 0.9046, 0.8211, 0.3771], ["O", 0.3008, 0.8872, 0.6395], ["O", 0.2449, 0.7433, 0.8511], ["Ta", 0.8378, 0.5817, 0.0983], ["Hf", 0.7767, 0.1983, 0.4319], ["O", 0.4945, 0.9765, 0.7365], ["O", 0.679, 0.7498, 0.7648], ["O", 0.5586, 0.8994, 0.234], ["Hf", 0.1821, 0.8808, 0.2272], ["O", 0.7179, 0.3656, 0.4471], ["O", 0.33, 0.0461, 0.8989], ["O", 0.4836, 0.4757, 0.5484], ["O", 0.9536, 0.9602, 0.9408], ["O", 0.0761, 0.0095, 0.6226], ["Hf", 0.9878, 0.4101, 0.8425], ["O", 0.439, 0.8092, 0.8842], ["Hf", 0.6163, 0.8864, 0.85], ["Ta", 0.5044, 0.0693, 0.595], ["O", 0.1301, 0.1926, 0.479], ["O", 0.6384, 0.8098, 0.0049], ["O", 0.961, 0.5646, 0.9734], ["Hf", 0.4835, 0.8125, 0.0805], ["O", 0.3447, 0.4298, 0.8771], ["O", 0.3292, 0.8618, 0.349], ["Hf", 0.6876, 0.3543, 0.9672], ["O", 0.0791, 0.3465, 0.9748], ["O", 0.1407, 0.9442, 0.4147], ["O", 0.4847, 0.5809, 0.76], ["O", 0.2502, 0.495, 0.3865], ["O", 0.9499, 0.1789, 0.0808], ["Hf", 0.3641, 0.6179, 0.8828], ["Ta", 0.2487, 0.121, 0.3968], ["Hf", 0.9609, 0.6568, 0.3814], ["O", 0.025, 0.9648, 0.2179], ["O", 0.525, 0.9234, 0.4901], ["O", 0.2153, 0.5807, 0.033], ["O", 0.2458, 0.0594, 0.2306], ["O", 0.9561, 0.5676, 0.222], ["O", 0.0083, 0.757, 0.7957], ["O", 0.1542, 0.9385, 0.8191], ["O", 0.3655, 0.0823, 0.4978], ["O", 0.8592, 0.75, 0.1037], ["O", 0.4851, 0.1464, 0.1859], ["Hf", 0.6389, 0.0561, 0.1526], ["Hf", 0.4323, 0.3089, 0.2152], ["Hf", 0.8483, 0.4549, 0.5557], ["Ta", 0.9624, 0.3192, 0.162], ["O", 0.0663, 0.3177, 0.7197], ["O", 0.1171, 0.5492, 0.8064], ["O", 0.896, 0.8832, 0.639], ["O", 0.7979, 0.9936, 0.1046], ["O", 0.1195, 0.3964, 0.1885], ["O", 0.7349, 0.0134, 0.8496], ["Hf", 0.6605, 0.5806, 0.7853], ["Hf", 0.3619, 0.0653, 0.0725], ["O", 0.447, 0.697, 0.2242], ["O", 0.6939, 0.1842, 0.0246], ["Hf", 0.446, 0.3851, 0.7176], ["O", 0.5982, 0.3907, 0.8207], ["Ta", 0.4951, 0.8083, 0.3727], ["O", 0.9024, 0.0721, 0.4758], ["O", 0.4594, 0.2182, 0.6708], ["O", 0.9033, 0.519, 0.7194], ["O", 0.2916, 0.4232, 0.6441], ["O", 0.3197, 0.2448, 0.0752]]}, "run_times": ["r²SCAN and HSE06 on the channel in our DFT code, 2 runs (3 to 12 atoms): 8 to 30 s each on 16 vCPUs (AMD EPYC, Intel Xeon).", "melt, quench and vibrations of the glass with PET-MAD, 6 runs (104 atoms): 1,465 to 3,469 s each on 4 vCPUs (AMD EPYC, Intel Xeon).", "r²SCAN relaxation of the glass in our DFT code, 6 runs (104 atoms): 164 to 480 s each on 16 vCPUs (AMD EPYC).", "levels of the glass in our DFT code, once with HSE06 and twice with dielectric-dependent PBE0, 6 runs (104 atoms): 425 to 805 s each on 16 vCPUs (AMD EPYC, Intel Xeon).", "melt and quench of the film with PET-MAD, 16 runs (119 atoms): 692 to 2,290 s each on 4 vCPUs (AMD EPYC, Intel Xeon).", "relaxation of the sheet on the film with PET-MAD and D3, 16 runs (155 atoms): 461 to 688 s each on 4 vCPUs (AMD EPYC).", "r²SCAN+rVV10 relaxation of the stack in our DFT code, 16 runs (155 atoms): 71 to 231 s each on 16 vCPUs (AMD EPYC, Intel Xeon)."]}